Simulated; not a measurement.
{"formula": "Cs2CoSe2", "space_group": "Ibam", "property": "electronic permittivity and Born charges", "method": {"name": "HSE06 perturbation theory, with the ions held, on the structure from r²SCAN+rVV10, in its magnetic order", "program": "dft", "known_error": "In our tests of HSE06 on 15 magnetic insulators, beside four in which it gave no value or didn't finish, the electronic permittivity was typically 6% from the measured one, and no crystal's mean error was much over 10%, except in two compounds of Eu, whose values were 20 and 51% too high."}, "notes": ["The indices and the reflectance, at normal incidence, hold well below the gap and above the vibrations, and the polarisability is by Clausius and Mossotti's relation. A single permittivity is a mean over directions, and the single index and the reflectance follow from the mean electronic permittivity. The principal indices are listed lowest first, and the birefringence is their spread.", "Tensors have x along a and y in the plane of a and b, and a Born tensor is that of the atom at its site's listed position, with a row for each direction of the field.", "The structure's stability wasn't tested in HSE06.", "The remaining notes are on the crystal's structure and ground state.", "Without a U, the gap in r²SCAN+rVV10 of a compound with moments on an open d shell can be several times too narrow.", "r²SCAN+rVV10 can choose the wrong magnetic order, or give one to a crystal that really has none."], "structure": {"cell": {"a": 7.385, "b": 14.222, "c": 6.523}, "sites": [["Cs", "8j", 0.1642, 0.3513, 0], ["Co", "4a", 0, 0, 0.25], ["Se", "8j", 0.1698, 0.0936, 0]], "relaxed_in": "r²SCAN+rVV10", "starting_structure": "a calculated one from the Materials Project"}, "values": {"electronic_permittivity": 4.2, "refractive_index": 2.05, "principal_refractive_indices": [1.961, 1.974, 2.202], "birefringence": 0.241, "reflectance_below_the_gap": 0.118, "electronic_polarisability_Å3_per_formula_unit": 21.1, "electronic_permittivity_tensor": [[3.9, 0, 0], [0, 3.85, 0], [0, 0, 4.85]], "born_charges_e": [{"site": "Cs", "mean": 1.26, "tensor": [[1.3, 0.27, 0], [0.15, 1.28, 0], [0, 0, 1.18]]}, {"site": "Co", "mean": 1.5, "tensor": [[1.02, 0, 0], [0, 1.02, 0], [0, 0, 2.48]]}, {"site": "Se", "mean": -2.01, "tensor": [[-1.81, -0.51, 0], [-0.45, -1.79, 0], [0, 0, -2.42]]}]}, "ground_state": {"method": "r²SCAN+rVV10", "program": "dft", "energy_above_hull_meV_per_atom": 0, "magnetic_order": "antiferromagnetic"}, "run_times": {"this_property": ["HSE06 single point (20 atoms, 8 k-points, spin-polarised): 43 s on 16 vCPUs (AMD EPYC).", "HSE06 DFPT permittivity and Born charges with their ground state (20 atoms, 8 k-points, further k-points of its own for the field's response, spin-polarised): 12 min on 32 vCPUs (Intel Xeon).", "Together these used 6.7 vCPU-hours."]}}